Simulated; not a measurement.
{"formula": "C12H15NO5", "space_group": "P2_1", "property": "refractive index and optical absorption", "method": {"name": "r²SCAN+rVV10 by independent particles, moved to HSE06's gap, without excitons, local fields, phonons or spin–orbit coupling", "program": "dft", "known_error": "In our tests on three crystals of molecules or rare-gas atoms the refractive index was 6 to 9% too high, partly because their relaxed cells are denser than the measured ones."}, "notes": ["Local fields, which are strong in a molecule or a molecular ion, would lower the index most along its bonds, and can halve the birefringence, though they hardly changed a carbonate's.", "The onsets rest on HSE06's gap, which is too narrow in such crystals, and leave out excitons, which lower a real edge and so take back much of that error, or reverse it. In our two tests, that gap lay 0.3 and 0.4 eV above the measured edge of absorption.", "Coordinates of k are in the reciprocal axes of the conventional cell.", "The remaining notes are on the crystal's structure and ground state.", "In a crystal of molecules, the gap in r²SCAN+rVV10 was typically 35 to 45% narrower than by G₀W₀ in our tests."], "structure": {"cell": {"a": 7.05, "b": 6.796, "c": 11.498, "beta": 98.88}, "sites": [["C", "2a", 0.0809, 0.0004, 0.1474], ["C", "2a", 0.1057, 0, 0.9551], ["C", "2a", 0.1088, 0.0043, 0.2784], ["C", "2a", 0.0887, 0.491, 0.033], ["C", "2a", 0.2115, 0.0066, 0.0678], ["C", "2a", 0.1857, 0.1717, 0.5941], ["C", "2a", 0.2187, 0.4257, 0.7294], ["C", "2a", 0.2532, 0.9611, 0.5994], ["C", "2a", 0.2476, 0.493, 0.1247], ["C", "2a", 0.2703, 0.4714, 0.8597], ["C", "2a", 0.3277, 0.3188, 0.5528], ["C", "2a", 0.3842, 0.4504, 0.6608], ["H", "2a", 0.0464, 0.1823, 0.5374], ["H", "2a", 0.1595, 0.009, 0.8723], ["H", "2a", 0.1651, 0.8617, 0.3136], ["H", "2a", 0.1552, 0.8701, 0.6413], ["H", "2a", 0.2106, 0.1194, 0.3128], ["H", "2a", 0.2044, 0.4923, 0.2134], ["H", "2a", 0.2509, 0.9052, 0.5101], ["H", "2a", 0.3647, 0.0198, 0.0898], ["H", "2a", 0.3435, 0.4505, 0.4069], ["H", "2a", 0.3487, 0.611, 0.8702], ["H", "2a", 0.3612, 0.3551, 0.9035], ["H", "2a", 0.4106, 0.6029, 0.639], ["H", "2a", 0.4569, 0.9717, 0.7429], ["H", "2a", 0.4537, 0.2403, 0.5316], ["H", "2a", 0.4882, 0.8905, 0.2845], ["O", "2a", 0.0645, 0.5489, 0.6784], ["O", "2a", 0.1668, 0.2266, 0.7136], ["O", "2a", 0.2394, 0.4226, 0.4517], ["O", "2a", 0.4201, 0.4962, 0.1139], ["O", "2a", 0.4458, 0.9413, 0.6582], ["N", "2a", 0.0982, 0.4886, 0.9136]], "relaxed_in": "r²SCAN+rVV10", "starting_structure": "a measured one from the Crystallography Open Database"}, "values": {"refractive_index_at_long_wavelengths": 1.72, "electronic_permittivity": 2.96, "refractive_index_at_589_nm": 1.77, "refractive_index_at_589_nm_by_polarisation": {"along b": 1.58, "at 31° from c": 1.73, "at 40° from a": 1.97}, "birefringence_at_long_wavelengths": 0.314, "birefringence_at_589_nm": 0.391, "abbe_number": 19, "onset_of_direct_absorption_at_1_per_μm_eV": 4.11, "onset_above_band_gap_eV": 0.6, "onset_of_direct_absorption_at_10_per_μm_eV": 4.14, "direct_absorption_at_589_nm_per_μm": 0, "efficiency_of_an_ideal_solar_cell_0.5_μm_thick_by_direct_absorption_percent": 0.4}, "ground_state": {"method": "r²SCAN+rVV10", "program": "dft", "energy_above_hull_meV_per_atom": 228, "magnetic_order": "none"}, "notes_on_the_results": {"notes": ["Every transition is moved up by 0.74 eV, which makes the least direct gap 3.54 eV, as in HSE06. The band gap in HSE06 is 3.51 eV, and without phonons nothing is absorbed between the two.", "The transition across r²SCAN+rVV10's least direct gap, at the zone-boundary point k = (0.5, 0, −0.5), is forbidden or nearly so: its Kane energy 2|p|²/m is under 0.01 eV. The first transition at that point whose mean Kane energy is 1 eV or more lies 0.72 eV higher.", "Direct absorption that is under 1 per μm, but can still matter in a thick piece, begins at the least direct gap of 3.54 eV.", "Some polarisation reaches 1 per μm at 3.57 eV, and at 4.16 eV all of them do, a spread of 0.59 eV. The first polarisation lies along b and the last along b, 0° apart. In between, the strongest absorption falls back to 1.2 per μm, at 4.11 eV.", "Up to 11 eV, the mean ε₂, smoothed by 0.1 eV, has peaks of 7.4 at 4.2 eV, 0.95 at 4.9 eV, 1.2 at 7.2 eV and 1.2 at 7.9 eV.", "The remaining notes are on the crystal's structure and ground state.", "Its volume ends 6% smaller than in the measured structure from which it began. The calculation leaves out thermal and zero-point expansion."]}, "run_times": {"this_property": ["HSE06 single point with band energies (66 atoms, 18 k-points, bands at 6 k-points): 48 s on 16 vCPUs (Intel Xeon).", "r²SCAN+rVV10 single point with independent-particle optics (66 atoms, 36 k-points, 18-point k-mesh for the optics, 242 bands, k·p interpolation between the k-points): 44 s on 16 vCPUs (Intel Xeon).", "r²SCAN+rVV10 single point with independent-particle optics (66 atoms, 36 k-points, 1 k-point for the optics, 88 empty bands): 50 s on 16 vCPUs (Intel Xeon).", "Together these used 38 vCPU-minutes."]}}